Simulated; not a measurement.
{"formula": "RbAgCu2Br4", "space_group": "I222", "property": "orbital make-up of the electronic states", "method": {"name": "r²SCAN+rVV10, with Löwdin's projections of the states", "program": "our DFT code", "known_error": "In our tests on 61 crystals, our DFT code and VASP agreed within 0.05 eV on a centre and 1 point on a share nine times in ten, but another choice of orbitals often changes a share by 10 to 60% of itself, and typically moves a centre by 0.1 eV, or by 0.3 for an early metal's d and 0.7 for a metal's p."}, "notes": ["Our DFT code projects the states on free atoms' orbitals, made orthogonal by Löwdin's method, and our own script averages over energy, so counts and shares are approximate.", "A shell's centre is the mean energy of the middle 80% of its filled states, over all its element's atoms, and its marks are the means around their 10% and 90% points. Its count includes its share of the bonds, so a formally empty shell has one too.", "Energies are from the valence-band top, and states are counted down to −12 eV, or −17 for Rb 4p and Br 4p. A shell may have gaps between its marks, so its centre is a mean and needn't be a level. Weight in a distant band can pull a mark far out, and the centre too.", "The shares of the highest filled and the lowest empty state are means over any states that are degenerate with them. Those within 0.3 eV can differ, since a flatter band nearby can outweigh that state.", "These states are calculated without spin–orbit coupling, which would split Br 4p and Rb 4p.", "The remaining notes are on the crystal's structure and ground state.", "r²SCAN binds monovalent Cu in halides too weakly against divalent Cu and the metal, by 0.3 to 0.5 eV for each Cu atom in our tests against measurement. So it makes the real CuCl, CuBr and CuI unstable, and halides with less Cu too stable.", "r²SCAN+rVV10 puts Cu's and Ag's filled d levels too high, so such a compound's gap is typically 1 to 2 eV too narrow, and can close."], "caution": "Some of these results are doubtful; see the notes after them.", "values": {"filled_shells": {"Rb 4p": {"electrons_per_atom": 6.0, "centre_eV": -10.68, "lower_mark_eV": -10.7, "upper_mark_eV": -10.6}, "Ag 4d": {"electrons_per_atom": 9.9, "centre_eV": -3.0, "lower_mark_eV": -4.3, "upper_mark_eV": -1.7}, "Cu 3d": {"electrons_per_atom": 9.8, "centre_eV": -1.33, "lower_mark_eV": -2.9, "upper_mark_eV": -0.7}, "Br 4p": {"electrons_per_atom": 5.6, "centre_eV": -3.43, "lower_mark_eV": -4.9, "upper_mark_eV": -1.3}}, "shares_within_0.3_eV_of_the_valence_band_top_percent": {"Cu 3d": 66, "Br 4p": 24, "Ag 4d": 1, "the rest": 9}, "shares_within_0.3_eV_of_the_conduction_band_bottom_percent": {"Br 4p": 16, "Cu 3d": 12, "the rest": 72}, "shares_of_the_highest_filled_state_percent": {"Cu 3d": 64, "Br 4p": 27, "Ag 4d": 1, "the rest": 9}, "shares_of_the_lowest_empty_state_percent": {"Br 4p": 13, "Cu 3d": 13, "the rest": 73}}, "structure": {"cell": {"a": 6.954, "b": 8.008, "c": 8.215}, "sites": [["Rb", "2a", 0, 0, 0], ["Ag", "2c", 0, 0, 0.5], ["Cu", "4j", 0, 0.5, 0.1548], ["Br", "8k", 0.2496, 0.3193, 0.8178]], "relaxed_in": "r²SCAN+rVV10", "starting_structure": "a calculated one from the Alexandria database"}, "ground_state": {"method": "r²SCAN+rVV10", "program": "our DFT code", "energy_above_hull_meV_per_atom": 45, "magnetic_order": "none"}, "notes_on_the_results": {"notes": ["The highest energy at which Rb 4p holds most of the states is −10.58 eV, and the next band begins 4.90 eV above that.", "The rest of the states lies in shells that aren't named, such as most elements' outer s, or in no orbital, as between the atoms. At the conduction-band bottom it is so large that the named shells are a poor description. Most metals' empty p shells aren't projected on, so their neighbours' counts and shares take in part of that weight."]}, "run_times": {"this_property": ["Our DFT code, r²SCAN+rVV10 single point with density of states (8 atoms, 5×5×5 k-mesh, 11×11×11 k-mesh for the density of states): 19 s on 16 vCPUs (AMD EPYC)."]}}